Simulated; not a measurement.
{"material": "A free film of polar orthorhombic (Pca2₁) HfO2 with (100) faces, 6 layers of cations thick, in a 1×2 cell, at its crystal's own lattice, bare, doped with 1 × (1 Ba for Hf and 1 O vacancy) in the cell", "series": ["A free film of polar orthorhombic (Pca2₁) HfO2 with (100) faces, 6 layers of cations thick, in a 1×2 cell, at its crystal's own lattice, bare, doped with 1 × (a dopant's neutral group) in the cell. What changes is the dopant.", "A free film of HfO2, 6 layers of cations thick, with 4 in each, at its crystal's own lattice, doped with 1 × (1 Ba for Hf and 1 O vacancy) in the cell. What changes is the phase and its face.", "A free film of a compound in the phase polar orthorhombic (Pca2₁) with (100) faces, 6 layers of cations thick, in a 1×2 cell, at its crystal's own lattice, bare, doped with 1 × (1 Ba for the host's cation and 1 O vacancy) in the cell. What changes is the compound."], "method": "Plane-wave PAW DFT in VASP 6.6.1, with static nuclei and a 600 eV cutoff, on a neutral periodic film of Hf23BaO47 with 14 Å of vacuum and a dipole correction. It was cut from the crystal's r²SCAN+rVV10 structure (indexed on a cell of 5.225, 5.015 and 5.038 Å at 90.0°, 90.0° and 90.0°), with a face of 5.015 × 10.076 Å at 90.0°. Energies are on a 2×1 k-mesh that is shifted off Γ. Levels are on a 2×1 one with Γ, which can miss a band's edge, and so are HSE06's energies, as differences from r²SCAN+rVV10's. One-shot HSE06 is HSE06's energy and levels on r²SCAN+rVV10's orbitals, without self-consistency. There is no vibrational energy, substrate or electrode. The cell has 24 cation sites, 4 in each layer, so the dopants aren't dilute. At each depth the learned potential PET-MAD, with an electrostatic term of ours, searched their sites and surroundings, from the undoped film's r²SCAN+rVV10 structure. The dopants stay in the named layers of cations, or for an anion beside them, and anything that only balances their charge may lie about a layer further. The middle is only 2 layers under a face's, so it isn't the bulk. It is both central layers, which dopants may share, so the sign of the vacuum's step there can depend on which the search took. r²SCAN+rVV10 relaxed the lowest few, with every atom free and steps from PET-MAD, and the other functionals' values are single points on the lowest that keeps the phase, or failing that the lowest. For the solution energy the undoped film takes up 1 cation of rock-salt BaO and gives off 1 cation of monoclinic HfO2. By our own mark, a doped film keeps its phase if the bonds of the half of its cations that lie furthest from the dopants are, as vectors, within 0.16 Å of the undoped film's on average.", "known_errors": ["r²SCAN+rVV10's segregation energies, against 4 estimated from annealed surfaces (Y in ZrO2 and Al2O3, Ca in MgO and Mg in Al2O3): 143% off on average (our mark is 50%), and 3 are too large in size; 4 of 4 have the right sign. This missed our marks. Their trends across dopants, and the solution energies, are unchecked.", "The crystals' ionisation energies in HSE06, one-shot or self-consistent, against 9 from photoemission on oxides and GaN: 7% off on average (our mark is 10%), and 3 are too large in size; the changes between them are 71% off (mark 50%), and 24 of 27 go the right way. This missed our marks.", "A search with twice the effort, from another seed, found a lower form, by over 0.05 eV a cell, in 3 of 35 of the dopants' depths that keep their phase. The largest gain was 1.05 eV a cell, or 70% of their mean solution energy.", "In PBEsol, Quantum ESPRESSO's energies for each area differ from VASP's by 1.1% on average, in 82 of our bare films.", "On average over the 348 of our bare HfO2 films that had both, one-shot HSE06 differs from self-consistent HSE06 by 0.3% in the energy for each area, +0.05 eV (+0.6%) in the ionisation energy and +0.13 eV (+2.5%) in the gap.", "Another code, our DFT code, with its own PAW files, puts the polar, antipolar and tetragonal crystals' r²SCAN+rVV10 energies over the monoclinic's within 2.1 meV per cation of VASP's, and within 3.5%.", "A dopant's own empty level may be further off. One-shot gaps are wider than self-consistent ones by 10% in TiO2, 32% in CeO2, and within 5% of them in our other compounds that had both.", "A doped film often has several nearly tied forms, and which is lowest can change the vacuum's step by 1 eV, or as much as its whole size."], "doubts": ["Some of these results are doubtful; see the notes after them."], "thickness_at_the_crystal's_density_nm": 1.57, "segregation_energy_eV_per_Ba": {"about": "The film's energy with the dopants there, over that with them in its middle.", "in the top layer": {"r²SCAN+rVV10": -3.111, "r²SCAN": -3.021, "PBEsol": -2.791, "LDA": -2.985, "one-shot HSE06": -3.0, "methods_agree_on_the_sign": "yes"}, "in the second layer": {"r²SCAN+rVV10": -0.723, "r²SCAN": -0.733, "PBEsol": -0.813, "LDA": -0.931, "one-shot HSE06": -0.907, "methods_agree_on_the_sign": "yes"}}, "about_the_edges": "Against the vacuum beside each face. The film's own edges are its last filled and first empty levels, wherever in the film they lie.", "the_undoped_film's_own_edges_eV": {"r²SCAN+rVV10": {"top": {"ionisation_energy": 7.66, "electron_affinity": 3.38}, "bottom": {"ionisation_energy": 7.66, "electron_affinity": 3.38}, "gap": 4.29}, "one-shot HSE06": {"top": {"ionisation_energy": 8.44, "electron_affinity": 2.91}, "bottom": {"ionisation_energy": 8.43, "electron_affinity": 2.9}, "gap": 5.53}}, "about_the_sites": "Coordinations are Hoppe's effective ones, with their weighted bond lengths, and charges are Bader's. A vacancy's place is the undoped film's O site that is left over when the others are paired with the doped film's anions. Those often move so that two or more sites share the vacancy, and another of them, a few Å away, could then as well have been given.", "with_the_dopants": {"in the top layer": {"search": "PET-MAD relaxed 579 starts, of which 83 left the phase, and r²SCAN+rVV10 relaxed 4. Of PET-MAD's starts, 7 came from the forms that like dopants or hosts take. The others ended -0.32 (out of the phase), +0.02 and +0.15 eV from this one.", "r²SCAN+rVV10_change_in_the_bonds_far_from_them_A": 0.02, "that_change_in_each_layer_from_the_top_A": [0.7, 0.26, 0.07, 0.03, 0.02, 0.01], "solution_energy_eV_per_Ba": {"r²SCAN+rVV10": -1.352, "r²SCAN": -1.26, "PBEsol": -1.309, "LDA": -1.577, "one-shot HSE06": -1.24, "methods_agree_on_the_sign": "yes"}, "change_from_the_undoped_film_in_the_top's_vacuum_over_the_bottom's_eV": {"r²SCAN+rVV10": -1.96, "r²SCAN": -1.96, "PBEsol": -1.87, "LDA": -1.87}, "the_film's_own_edges_eV": {"r²SCAN+rVV10": {"top": {"ionisation_energy": 5.72, "electron_affinity": 2.09}, "bottom": {"ionisation_energy": 7.67, "electron_affinity": 4.04}, "gap": 3.63}, "one-shot HSE06": {"top": {"ionisation_energy": 6.49, "electron_affinity": 1.83}, "bottom": {"ionisation_energy": 8.44, "electron_affinity": 3.78}, "gap": 4.66}}, "r²SCAN+rVV10_sites": [{"what": "Ba", "depth_under_the_top_layer_A": -0.76, "coordination": 4.3, "bond_A": 2.624, "bader_charge_e": 1.61}, {"what": "O vacancy", "depth_under_the_top_layer_A": -1.0, "distances_to_those_before_A": [1.94]}]}, "in the second layer": {"search": "PET-MAD relaxed 653 starts, of which 165 left the phase, and r²SCAN+rVV10 relaxed 3. Of PET-MAD's starts, 11 came from the forms that like dopants or hosts take. The others ended +0.22 and +0.29 eV from this one.", "r²SCAN+rVV10_change_in_the_bonds_far_from_them_A": 0.03, "that_change_in_each_layer_from_the_top_A": [0.65, 0.63, 0.17, 0.04, 0.02, 0.01], "solution_energy_eV_per_Ba": {"r²SCAN+rVV10": 1.037, "r²SCAN": 1.028, "PBEsol": 0.67, "LDA": 0.476, "one-shot HSE06": 0.853, "methods_agree_on_the_sign": "yes"}, "change_from_the_undoped_film_in_the_top's_vacuum_over_the_bottom's_eV": {"r²SCAN+rVV10": -0.1, "r²SCAN": -0.1, "PBEsol": -0.13, "LDA": -0.13}, "the_film's_own_edges_eV": {"r²SCAN+rVV10": {"top": {"ionisation_energy": 7.58, "electron_affinity": 3.27}, "bottom": {"ionisation_energy": 7.67, "electron_affinity": 3.37}, "gap": 4.3}, "one-shot HSE06": {"top": {"ionisation_energy": 8.35, "electron_affinity": 2.8}, "bottom": {"ionisation_energy": 8.44, "electron_affinity": 2.89}, "gap": 5.55}}, "r²SCAN+rVV10_sites": [{"what": "Ba", "depth_under_the_top_layer_A": 2.29, "coordination": 7.2, "bond_A": 2.618, "bader_charge_e": 1.55}, {"what": "O vacancy", "depth_under_the_top_layer_A": 1.93, "distances_to_those_before_A": [1.46]}]}, "in the middle": {"search": "PET-MAD relaxed 581 starts, of which 395 left the phase, and r²SCAN+rVV10 relaxed 4. Of PET-MAD's starts, 9 came from the forms that like dopants or hosts take. The others ended +0.00 (out of the phase), +0.00 and +0.11 eV from this one.", "r²SCAN+rVV10_change_in_the_bonds_far_from_them_A": 0.05, "that_change_in_each_layer_from_the_top_A": [0.02, 0.03, 0.12, 0.44, 0.28, 0.14], "solution_energy_eV_per_Ba": {"r²SCAN+rVV10": 1.759, "r²SCAN": 1.761, "PBEsol": 1.482, "LDA": 1.408, "one-shot HSE06": 1.76, "methods_agree_on_the_sign": "yes"}, "change_from_the_undoped_film_in_the_top's_vacuum_over_the_bottom's_eV": {"r²SCAN+rVV10": 0.94, "r²SCAN": 0.94, "PBEsol": 0.86, "LDA": 0.85}, "the_film's_own_edges_eV": {"r²SCAN+rVV10": {"top": {"ionisation_energy": 7.67, "electron_affinity": 4.23}, "bottom": {"ionisation_energy": 6.72, "electron_affinity": 3.28}, "gap": 3.44}, "one-shot HSE06": {"top": {"ionisation_energy": 8.44, "electron_affinity": 3.75}, "bottom": {"ionisation_energy": 7.49, "electron_affinity": 2.8}, "gap": 4.69}}, "r²SCAN+rVV10_sites": [{"what": "Ba", "depth_under_the_top_layer_A": 8.1, "coordination": 7.0, "bond_A": 2.603, "bader_charge_e": 1.52}, {"what": "O vacancy", "depth_under_the_top_layer_A": 8.68, "distances_to_those_before_A": [1.58]}]}}, "r²SCAN+rVV10_structure_with_the_dopants_in_the_top_layer": {"cell_A": [[5.015, 0.0, 0.0], [0.0, 10.076, 0.0], [0.0, 0.0, 29.2]], "fractional_positions": {"O": "0.4096 0.9628 0.7603; 0.7742 0.7222 0.7599; 0.0650 0.2697 0.7583; 0.9123 0.0288 0.7048; 0.5301 0.2266 0.6977; 0.0241 0.5080 0.6891; 0.4486 0.7410 0.6802; 0.5373 0.4760 0.6776; 0.4385 0.9952 0.6718; 0.9381 0.7916 0.6640; 0.0164 0.2553 0.6638; 0.0479 0.0359 0.6102; 0.0687 0.5593 0.6072; 0.5308 0.2504 0.6020; 0.5526 0.7458 0.5925; 0.5356 0.4989 0.5870; 0.5294 0.9979 0.5858; 0.0619 0.3033 0.5740; 0.0730 0.7989 0.5680; 0.9367 0.0538 0.5218; 0.9373 0.5494 0.5201; 0.4662 0.2505 0.5084; 0.4674 0.7512 0.5034; 0.4666 0.0005 0.4963; 0.4692 0.5001 0.4962; 0.9384 0.3006 0.4822; 0.9376 0.8017 0.4801; 0.0628 0.0505 0.4314; 0.0684 0.5502 0.4309; 0.5346 0.2509 0.4179; 0.5392 0.7509 0.4154; 0.5357 0.5001 0.4049; 0.5327 0.0003 0.4045; 0.0617 0.2982 0.3923; 0.0646 0.7978 0.3910; 0.9517 0.0416 0.3399; 0.9513 0.5413 0.3397; 0.4775 0.2495 0.3294; 0.4771 0.7496 0.3280; 0.4808 0.4984 0.3104; 0.4820 0.9978 0.3099; 0.9582 0.2835 0.3025; 0.9575 0.7835 0.3016; 0.0079 0.0133 0.2467; 0.0073 0.5124 0.2466; 0.4966 0.2461 0.2406; 0.4961 0.7450 0.2397", "Ba": "0.2470 0.6382 0.7541", "Hf": "0.2470 0.1098 0.7266; 0.6824 0.8672 0.7189; 0.8263 0.3521 0.7124; 0.7400 0.6234 0.6434; 0.7245 0.1108 0.6410; 0.2627 0.3976 0.6328; 0.2602 0.8602 0.6281; 0.2602 0.1270 0.5544; 0.2751 0.6242 0.5488; 0.7391 0.3752 0.5413; 0.7363 0.8751 0.5397; 0.7358 0.1257 0.4625; 0.7382 0.6259 0.4606; 0.2661 0.3749 0.4512; 0.2700 0.8755 0.4500; 0.2621 0.1272 0.3717; 0.2659 0.6266 0.3707; 0.7401 0.3753 0.3608; 0.7393 0.8748 0.3602; 0.7441 0.1293 0.2785; 0.7428 0.6295 0.2780; 0.2592 0.3729 0.2724; 0.2606 0.8724 0.2718"}}, "notes_on_the_results": {"doubts": ["The film with the dopants in the top layer is only metastable. Another, in which the bonds far from them change by 0.38 Å, lies 0.32 eV a cell lower in r²SCAN+rVV10. No barrier towards the lower film was calculated, so this one may only rest on a shoulder on the way there.", "With the host's own atoms put back, the film with the dopants in the second layer relaxes in PET-MAD to 0.77 eV over the undoped film, so its values probably include a lasting rearrangement of the host.", "The undoped film may have such a lower form too, whether or not its own record has found one, so this doesn't show that the dopants cause it."]}, "run_times": ["a crystal's r²SCAN+rVV10 relaxation in VASP, with steps from PET-MAD, 2 runs (2 to 12 atoms): 98 to 430 s each on 8 vCPUs (AMD EPYC).", "a search of the faces with the learned potential PET-MAD, 4 runs (36 to 72 atoms): 100 to 260 s each on 16 vCPUs (AMD EPYC, Intel Xeon).", "a film's r²SCAN+rVV10 relaxation in VASP, with steps from PET-MAD, 16 runs (36 to 72 atoms): 529 to 2,256 s each on 16 vCPUs (AMD EPYC, Intel Xeon).", "a search of the dopants' sites with the learned potential PET-MAD, 12 runs (71 atoms): 264 to 698 s each on 32 vCPUs (AMD EPYC, Intel Xeon).", "a search of the dopants' sites with the learned potential PET-MAD, 5 runs (71 atoms): 38 to 180 s each on 8 vCPUs (AMD EPYC).", "a film's single points in VASP, in r²SCAN+rVV10, r²SCAN, PBEsol and the LDA, with Bader's charges by critic2, 4 runs (71 to 72 atoms): 1,586 to 2,617 s each on 16 vCPUs (AMD EPYC, Intel Xeon).", "a film's one-shot HSE06 single point in VASP, after one in r²SCAN+rVV10, 4 runs (71 to 72 atoms): 925 to 1,313 s each on 16 vCPUs (AMD EPYC, Intel Xeon).", "a crystal's single points in VASP, in r²SCAN+rVV10, r²SCAN, PBEsol and the LDA, with Bader's charges by critic2, 2 runs (2 to 24 atoms): 71 to 468 s each on 8 vCPUs (AMD EPYC).", "a crystal's one-shot HSE06 single point in VASP, after one in r²SCAN+rVV10, 3 runs (2 to 24 atoms): 39 to 284 s each on 8 vCPUs (AMD EPYC).", "a crystal's r²SCAN+rVV10 relaxation in VASP, with steps from PET-MAD (12 atoms): 473 s on 16 vCPUs (AMD EPYC).", "a crystal's single points in VASP, in r²SCAN+rVV10, r²SCAN, PBEsol and the LDA, with Bader's charges by critic2 (12 atoms): 176 s on 16 vCPUs (AMD EPYC)."]}